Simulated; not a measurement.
{"formula": "SrAsSe3", "space_group": "P2_1/c", "property": "refractive index and optical absorption", "method": {"name": "r²SCAN+rVV10 by independent particles, moved to HSE06's gap, without excitons, local fields, phonons or spin–orbit coupling", "program": "dft", "known_error": "In our tests on 54 crystals with direct gaps over 1.2 eV, it missed the refractive index measured below the gap by 3% on average, while Abbe numbers were about a quarter too high, and absorption near the edge was often only half the measured."}, "notes": ["Local fields, which are strong in a molecule or a molecular ion, would lower the index most along its bonds, and can halve the birefringence.", "The onsets share the error of HSE06's gap. In our tests on 150 semiconductors to which it gave 1 to 4 eV, HSE06 missed the measured gap by 0.3 eV on average, and was up to about 1 eV too narrow in ionic ones.", "Coordinates of k are in the reciprocal axes of the conventional cell.", "The remaining notes are on the crystal's structure and ground state.", "The gap in r²SCAN+rVV10 is typically 20 to 30% too narrow, by our tests."], "caution": "The crystal's structure or ground state is in some doubt; see the notes after the results.", "values": {"refractive_index_at_long_wavelengths": 2.63, "electronic_permittivity": 6.92, "refractive_index_at_589_nm": 2.96, "refractive_index_at_589_nm_by_polarisation": {"at 21° from a": 2.88, "along b": 2.94, "at 56° from c": 3.06}, "birefringence_at_long_wavelengths": 0.084, "birefringence_at_589_nm": 0.172, "abbe_number": null, "onset_of_direct_absorption_at_1_per_μm_eV": 2.56, "onset_above_band_gap_eV": 0.19, "onset_of_direct_absorption_at_10_per_μm_eV": 2.64, "direct_absorption_at_589_nm_per_μm": 0, "efficiency_of_an_ideal_solar_cell_0.5_μm_thick_by_direct_absorption_percent": 10.7}, "structure": {"cell": {"a": 7.15, "b": 7.925, "c": 11.93, "beta": 124.54}, "sites": [["Sr", "4e", 0.2142, 0.1125, 0.2521], ["As", "4e", 0.1375, 0.6118, 0.07], ["Se", "4e", 0.1046, 0.1867, 0.9411], ["Se", "4e", 0.2872, 0.7081, 0.9533], ["Se", "4e", 0.3939, 0.0107, 0.7782]], "relaxed_in": "r²SCAN+rVV10", "starting_structure": "a calculated one from the Alexandria database"}, "ground_state": {"method": "r²SCAN+rVV10", "program": "dft", "energy_above_hull_meV_per_atom": 13, "magnetic_order": "none"}, "notes_on_the_results": {"notes": ["Every transition is moved up by 0.60 eV, which makes the least direct gap 2.50 eV, as in HSE06. The band gap in HSE06 is 2.37 eV, and without phonons nothing is absorbed between the two.", "The transition across r²SCAN+rVV10's least direct gap, at the zone-boundary point k = (0.5, 0, 0), is weak: its Kane energy 2|p|²/m is 0.13 eV, as a mean over polarisations. The first transition at that point whose mean Kane energy is 1 eV or more lies 1.25 eV higher.", "The polarisations' onsets lie close together: their spread, from where one reaches 1 per μm to where all do, is 0.07 eV.", "Up to 9 eV, the mean ε₂, smoothed by 0.1 eV, has peaks of 6.2 at 2.9 eV, 7.1 at 4.7 eV, 9.0 at 6.2 eV and 8.2 at 7.6 eV.", "The mean index rises by 0.6326 from 656 to 486 nm, for an Abbe number of 3.1, which doesn't count, since the crystal absorbs at or near those wavelengths.", "Sunlight (AM1.5G) offers 7.9 mA/cm² above the band gap of 2.37 eV, of which a film 500 nm thick on a mirror, with no reflection at its front, absorbs 5.6 by direct transitions. With only the radiative loss of a perfect absorber with that gap, a film's efficiency would be 10.7%.", "The remaining notes are on the crystal's structure and ground state.", "The crystal lies 13 meV per atom above another structure of this formula, one built by analogy with a form of SrSbSe₃, in space group P2_12_12_1."]}, "run_times": {"this_property": ["HSE06 single point with band energies (20 atoms, 24 k-points, bands at 5 k-points): 65 s on 32 vCPUs (Intel Xeon).", "r²SCAN+rVV10 single point with independent-particle optics (20 atoms, 36 k-points, 265 bands, k·p interpolation between the k-points): 51 s on 16 vCPUs (AMD EPYC).", "r²SCAN+rVV10 single point with independent-particle optics (20 atoms, 36 k-points, 1 k-point for the optics, 57 empty bands): 26 s on 16 vCPUs (AMD EPYC).", "Together these used 55 vCPU-minutes."]}}